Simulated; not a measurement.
{"formula": "SrLa2Ta2N6", "space_group": "I4/mmm", "property": "surface energy and band edges", "of": {"face": "(0 0 1)", "termination": "N, with La at 0.38 Å beneath it as cut"}, "method": {"name": "r²SCAN on a slab, with HSE06 for the band edges that are marked so", "program": "dft", "known_error": "In our tests on ten faces, ionisation energies were on average 0.4 eV off in HSE06 and 0.8 in r²SCAN, and up to 1.1 and 1.7 too low (MgO), and seven faces' affinities 0.3 and 0.4 eV off on average, and up to 0.9 and 1.2; the surface energy is untested."}, "notes": ["Those differ slightly, which adds to the error of any difference between the runs, and can by itself fail a check.", "The cut breaks 12.0 La–N (2.50 Å) bonds per nm², for the two new faces together.", "The slab is bare and stoichiometric. A learned potential (PET-OMat) chose its cut and starting positions, from which r²SCAN relaxed it, with its middle held. A reconstruction may have been missed.", "The values leave out spin–orbit coupling."], "caution": "The crystal's structure or ground state is in some doubt; see the notes after the results.", "structure": {"cell": {"a": 4.079, "c": 20.369}, "sites": [["Sr", "2a", 0, 0, 0], ["La", "4e", 0, 0, 0.1794], ["Ta", "4e", 0, 0, 0.3957], ["N", "4e", 0, 0, 0.3021], ["N", "8g", 0, 0.5, 0.0895]], "relaxed_in": "r²SCAN", "starting_structure": "a calculated one, made by putting other elements into a structure from the Materials Project or the Crystallography Open Database and relaxing it with the learned potential PET-OMat", "slab": {"atoms": 66, "thickness_A": 30.6, "surface_cell": {"a": 4.08, "b": 8.16, "gamma": 90.0}}}, "values": {"surface_energy_J_per_m2": 0.99, "ionisation_energy_eV": 3.05, "electron_affinity_eV": 2.7, "ionisation_energy_hse06_eV": 3.42, "electron_affinity_hse06_eV": 2.58, "gap_at_face_eV": 0.35, "tensile_surface_stress_averaged_over_directions_N_per_m": 1.4, "outer_atoms_move_out_from_slab_middle_A": {"N": -0.01}}, "ground_state": {"method": "r²SCAN", "program": "dft", "energy_above_hull_meV_per_atom": 0, "magnetic_order": "none"}, "notes_on_the_results": {"notes": ["Relaxing doubles the face's cell.", "Another cut of this face gives 1.07 J/m².", "The remaining notes are on the crystal's structure and ground state.", "In r²SCAN, a gap as narrow as this crystal's is often half the real one, or less."]}, "run_times": {"this_property": ["The learned potential PET-OMat, first guess at the structure, which DFT may not use (11 atoms): 15 s on 4 vCPUs (AMD EPYC).", "The learned potential PET-OMat, screening and relaxations of candidate slabs, 3 runs (at most 128 atoms): from 86 s (1 face) to 5.1 min (13 faces) on 16 vCPUs, summing to 8.1 min.", "r²SCAN relaxation in a fixed cell, 3 runs (18 k-points, cell with vacuum): from 23 s (33 atoms, 7 steps) to 48 s (44 atoms, 6 steps) on 16 vCPUs, summing to 1.8 min.", "r²SCAN relaxation in a fixed cell (44 atoms, 45 k-points, cell with vacuum, 2 steps): 4 s on one H100 GPU.", "r²SCAN single point, 6 runs: from 21 s (11 atoms, 189 k-points) to 1.9 min (22 atoms, 686 k-points) on 4 vCPUs, summing to 5.5 min.", "r²SCAN relaxation in a fixed cell, 5 runs (cell with vacuum): from 31 s (33 atoms, 12 k-points, 7 steps) to 2.1 min (66 atoms, 45 k-points, 5 steps) on 16 vCPUs, summing to 5.4 min.", "r²SCAN single point, 4 runs (cell with vacuum): from 22 s to 40 s (both of those: 55 atoms, 21 k-points) on 16 vCPUs (AMD EPYC), summing to 2.1 min.", "r²SCAN single point, 3 runs (8 k-points, cell with vacuum): from 28 s to 46 s (both of those: 33 atoms) on 4 vCPUs (AMD EPYC), summing to 1.9 min.", "r²SCAN single point with band energies, 3 runs (cell with vacuum): from 69 s to 82 s (both of those: 55 atoms, 21 k-points, bands at 24 k-points) on 16 vCPUs (AMD EPYC), summing to 3.9 min.", "r²SCAN single point with band energies (11 atoms, 147 k-points, bands at 1 k-point): 8 s on 4 vCPUs (AMD EPYC).", "HSE06 single point with band energies (11 atoms, 147 k-points, bands at 2 k-points): 21 s on 16 vCPUs (AMD EPYC).", "HSE06 single point (11 atoms, 147 k-points): 32 s on 16 vCPUs (AMD EPYC).", "HSE06 single point, 4 runs (cell with vacuum): from 69 s (33 atoms, 8 k-points) to 1.8 min (44 atoms, 8 k-points) on 16 vCPUs (AMD EPYC), summing to 5.9 min.", "r²SCAN single point, 3 runs (cell with vacuum): from 22 s (44 atoms, 15 k-points) to 4.5 min (66 atoms, 98 k-points) on 16 vCPUs (AMD EPYC), summing to 6.5 min.", "r²SCAN single point with band energies (66 atoms, 98 k-points, bands at 26 k-points, cell with vacuum): 7.2 min on 16 vCPUs (AMD EPYC).", "Together these used 12 vCPU-hours and 4 s of an H100.", "These runs were for 4 cuts of its faces together."]}}